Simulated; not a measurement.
{"formula": "BaCu2InSe4", "space_group": "I-42m", "property": "electric field gradients and quadrupole couplings", "method": {"name": "r²SCAN+rVV10", "program": "dft", "known_error": "In our tests on 74 crystals, 83 quadrupole couplings of various elements lay typically 10% from the measured ones, and within 25% four times in five, though small ones can be far off."}, "notes": ["The gradients are for atoms at rest. Vzz is the tensor's principal value of largest size. A coupling is the size of eQVzz/h, for the isotope's tabulated quadrupole moment Q (Stone, IAEA, INDC(NDS)-0833, 2021).", "Spin–orbit coupling is left out, which can move the gradients at and beside In. In our tests it moved some heavy elements' by next to nothing, and Bi's in Bi₂Se₃ by over half."], "caution": "Some of these results are doubtful; see the notes after them.", "values": {"sites": {"Ba": {"Vzz_1e21_V_per_m2": -2.29, "asymmetry": 0.0, "isotope": "137Ba", "quadrupole_coupling_size_MHz": 13.1, "highest_NQR_line_MHz": 6.54}, "Cu": {"Vzz_1e21_V_per_m2": 1.95, "asymmetry": 0.0, "Vzz_axis": "along c", "isotope": "63Cu", "quadrupole_coupling_size_MHz": 10.4, "highest_NQR_line_MHz": 5.18}, "In": {"Vzz_1e21_V_per_m2": -3.56, "asymmetry": 0.0, "isotope": "115In", "quadrupole_coupling_size_MHz": 66.4, "highest_NQR_line_MHz": 11.1}, "Se": {"Vzz_1e21_V_per_m2": -25.2, "asymmetry": 0.08}}}, "structure": {"cell": {"a": 6.855, "c": 8.478}, "sites": [["Ba", "2a", 0, 0, 0], ["Cu", "4d", 0, 0.5, 0.25], ["In", "2b", 0, 0, 0.5], ["Se", "8i", 0.2111, 0.2111, 0.3115]], "relaxed_in": "r²SCAN+rVV10", "starting_structure": "a calculated one from the Alexandria database"}, "ground_state": {"method": "r²SCAN+rVV10", "program": "dft", "energy_above_hull_meV_per_atom": 84, "magnetic_order": "none"}, "notes_on_the_results": {"notes": ["By Löwdin's projections, Cu's d orbitals hold 9.73 electrons, and dxy + dx²−y² − (dxz + dyz)/2 − dz² is −0.16, with z along the axis of Vzz. These counts move charge from anions to cations, so they compare only between sites with like neighbours, and to about 0.03 electron. A positive imbalance makes Vzz more positive, but uneven p orbitals, which aren't counted, often outweigh it.", "At Ba, In and Se, a coarser mesh of k-points may change the gradient by up to a quarter, or by 0.04 × 10²¹ V/m² where it is small."]}, "run_times": {"this_property": ["r²SCAN+rVV10 single point with electric field gradients, 2 runs (8 atoms): 17 s (10×10×10 k-mesh) and 24 s (2,000 k-points) on 16 vCPUs (AMD EPYC).", "r²SCAN+rVV10 single point (8 atoms, 432 k-points): 36 s on 4 vCPUs (AMD EPYC).", "Together these used 13 vCPU-minutes."]}}